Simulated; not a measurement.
{"formula": "Co3Te2Se2", "space_group": "C2/m", "property": "magnetic ground state among collinear orders", "method": {"name": "r²SCAN", "program": "dft", "known_error": "On metals of V to Ni other than oxides and halides in our tests, it told rightly whether a magnet has a net moment or is an antiferromagnet in 82 of 96, made strong magnets' net moments 14% too large on average, and gave moments to 13 of 22 that have no magnetic order. Its competing phases and elements may have used any of our builds. Put on one zero, their energies agreed within 0.13 meV per atom in nine of ten, but about one magnetic run in fifty ended in another state."}, "notes": ["The moments are spins alone, and a site's is that within a sphere whose radius is about 0.4 of its atom's shortest bond.", "A label such as Co1 counts that element's sites, in the structure's order.", "The values with spin–orbit coupling rest on a further run, with no atom moved and the spins started along c. All the others leave it out.", "Plain r²SCAN's moments in the antiferromagnetic metals that we tested were about right where the measured ones are large, but 1 to 2 μB too high where those are about 2 μB or less. Plain r²SCAN also gives moments, small or large, to many metals that have no magnetic order.", "Without a U, r²SCAN can turn an insulating sulfide or selenide with moments into a metal, as r²SCAN did GaV₄S₈ in our tests, though most such metals had no gap in HSE06 either."], "caution": "Some of these results are doubtful; see the notes after them.", "values": {"magnetic_order": "antiferromagnetic", "kind_of_order_is_decided_in_this_method": true, "net_moment_μB_per_formula_unit": 0.0, "site_moments_μB": {"Co1": [1.73, -1.73], "Co2": [0.44, -0.44], "Te": [0.05, -0.05]}, "with_spin_orbit": {"sizes_of_spin_moments_μB": {"Co": {"from": 0.44, "to": 1.72}}}, "without_it_on_the_same_k_points": {"sizes_of_spin_moments_μB": {"Co": {"from": 0.43, "to": 1.72}}}, "list_of_orders": [{"order": "the ground state's order (spins opposed in all of the Co1–Co2 pairs at 2.74 Å, all of the Co2–Co2 pairs at 3.45 Å, all at 3.98 Å, none of the Co1–Co2 pairs at 4.77 Å and none of the Co2–Co2 pairs at 5.31 Å)", "energy_meV_per_magnetic_atom": -11.8}, {"order": "spins opposed in all of the Co1–Co2 pairs at 2.74 Å, all of the Co2–Co2 pairs at 3.45 Å, none at 3.98 Å, all of the Co1–Co2 pairs at 4.77 Å and all of the Co2–Co2 pairs at 5.31 Å", "energy_meV_per_magnetic_atom": -4.6}, {"order": "spins opposed in all of the Co1–Co2 pairs at 2.74 Å, half of the Co2–Co2 pairs at 3.45 Å, half at 3.98 Å, half of the Co1–Co2 pairs at 4.77 Å and none of the Co2–Co2 pairs at 5.31 Å", "energy_meV_per_magnetic_atom": -3.1}, {"order": "parallel spins", "energy_meV_per_magnetic_atom": 0}]}, "structure": {"cell": {"a": 12.206, "b": 3.792, "c": 6.382, "beta": 117.79}, "sites": [["Co", "2a", 0, 0, 0], ["Co", "4i", 0.2543, 0, 0.2308], ["Te", "4i", 0.3704, 0, 0.6928], ["Se", "4i", 0.1378, 0, 0.8155]], "relaxed_in": "r²SCAN", "starting_structure": "a calculated one from the Alexandria database"}, "ground_state": {"method": "r²SCAN", "program": "dft", "energy_above_hull_meV_per_atom": 68}, "notes_on_the_results": {"notes": ["By their coarse meshes of k-points, the list's energies can be several meV off.", "Spins are opposed in all of the Co1–Co2 pairs at 2.75 Å and in all of the Co2–Co2 pairs at 3.46 Å. The spins form alternating (101) layers, 2.1 Å apart.", "This is the lowest state found from 18 collinear starts. The list's distances and energies, per Co, are from rougher runs with fewer k-points, on the structure relaxed from parallel spins. With the two compared states relaxed and with the full k-points, this state lies 13.1 meV per Co below parallel spins. The list leaves out further states, from −2.7 up."]}}